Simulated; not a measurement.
{"formula": "Sr2Mg2Bi3", "space_group": "C2/m", "property": "effective masses", "method": {"name": "r²SCAN+rVV10 without spin–orbit coupling or phonons, as the bare bands' conductivity masses, averaged over each edge's carriers at 300 K", "program": "The DFT code and BoltzTraP2 26.3.1", "known_error": "In our tests on two lead chalcogenides, of whose gaps spin–orbit coupling takes much, masses without it were about four times the measured ones or more."}, "notes": ["A carrier's mass is the harmonic mean over directions.", "The distance to the next band is the least at one k-point, among the states within 0.1 eV of the edge.", "Coordinates of k are in the reciprocal axes of the conventional cell.", "The remaining notes are on the crystal's structure and ground state.", "The ground state's two gaps alone don't show whether spin–orbit coupling has inverted the bands.", "Without spin–orbit coupling, the gap in r²SCAN+rVV10 of a compound of Pb, Bi or Po can be far wider than the real one, as it is in PbTe and Bi₂Te₃.", "With spin–orbit coupling a gap in r²SCAN+rVV10 is usually too narrow, unless the bands are inverted, so it needn't be nearer the real one than the gap without."], "caution": "Some of these results are doubtful; see the notes after them.", "structure": {"cell": {"a": 17.632, "b": 4.819, "c": 13.304, "beta": 125.75}, "sites": [["Sr", "4i", 0.1046, 0, 0.4544], ["Sr", "4i", 0.2348, 0, 0.8332], ["Mg", "4i", 0.0854, 0, 0.1576], ["Mg", "4i", 0.4587, 0, 0.1839], ["Bi", "4i", 0.1217, 0, 0.9691], ["Bi", "4i", 0.3408, 0, 0.6847], ["Bi", "4i", 0.4122, 0, 0.3682]], "relaxed_in": "r²SCAN+rVV10", "starting_structure": "a calculated one from the Alexandria database"}, "values": {"electron_mass_mₑ": 0.21, "electron_masses_by_direction_mₑ": {"at 20° from [101]": 0.15, "along b": 0.2, "along [10−1]": 0.36}, "electron_density_of_states_mass_mₑ": 0.3, "effective_density_of_conduction_states_at_300_K_per_cm3": 4.1e+18, "conduction_bottom_at": "near k = (0.21, 0, 0.16)", "distance_to_the_next_conduction_band_eV": 0.68, "hole_mass_mₑ": 0.37, "hole_masses_by_direction_mₑ": {"along b": 0.15, "at 15° from c": 0.76, "at 15° from the normal to the bc plane": 2.5}, "hole_density_of_states_mass_mₑ": 0.89, "effective_density_of_valence_states_at_300_K_per_cm3": 2.1e+19, "valence_top_at": "near k = (0.71, 0, 0.02)", "distance_to_the_next_valence_band_eV": 0.14}, "ground_state": {"method": "r²SCAN+rVV10", "program": "dft", "energy_above_hull_meV_per_atom": 14, "magnetic_order": "none"}, "notes_on_the_results": {"notes": ["Spin–orbit coupling, which is left out, takes much of HSE06's gap, so the real masses may be far from these, and even several times lighter.", "The valence band comes within 0.02 eV of its top at the zone-boundary point k = (1, 0, 0) too.", "Spin–orbit coupling may invert these bands, which would make these masses false."]}, "run_times": {"this_property": ["r²SCAN+rVV10 single point with band energies, 7 runs (14 atoms, 81 k-points): from 9 s (bands at 2 k-points) to 31 s (bands at 320 k-points) on 16 vCPUs (AMD EPYC), summing to 2.5 min.", "BoltzTraP2, band interpolation and Boltzmann transport (14 atoms, 4 bands, 701 irreducible k-points): 17 s on 4 vCPUs (AMD EPYC).", "Together these used 41 vCPU-minutes."]}}